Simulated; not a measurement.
{"formula": "LaMnPdSi2", "space_group": "I-4m2", "property": "optical response and colour of a metal", "method": {"name": "r²SCAN", "program": "dft", "known_error": "In our tests on 21 metals, its reflectance near 633 nm missed the measured one by 4 percentage points in the median, but by 19 to 28 in copper, TiN and AuAl₂, and in an earlier test by 38 in VN."}, "notes": ["The spectrum is that of independent particles, without local fields or spin–orbit coupling. The free electrons' damping isn't calculated, but taken as 0.1 eV. The transitions between bands are smeared by 0.1 eV, and their lifetimes, which would smooth peaks and dips, are left out.", "A reflectance is a flat surface's at normal incidence, and the colour is that of its mirror reflection in daylight. They and ε are means over polarisations. The film is free-standing and has that mean ε, and the sunlight is AM1.5G. The sphere is far smaller than the wavelength, and a value for a range is a mean over photon energy.", "These are the figures of the magnetic order that is given, and can change much with that order. The plasma energy and colour can be far off if the moments are false. r²SCAN misplaces the f levels of La, so the transitions from or to them are unreliable.", "The lowest plasmon is taken as the first energy at which ε₁ rises through zero with an ε₂ under 2, or under 5 if that zero is sharp. The strongest peak of energy loss can lie far higher. Over 8 eV ε₁ often grazes zero, so the plasmon can be many eV wide, and another zero could have counted. Its energy hasn't been tested against measurement.", "The remaining notes are on the crystal's structure and ground state.", "r²SCAN can give a metal moments that are too large, or that the real one lacks, and can choose the wrong order."], "structure": {"cell": {"a": 4.226, "c": 10.333}, "sites": [["La", "2a", 0, 0, 0], ["Mn", "2c", 0, 0.5, 0.25], ["Pd", "2d", 0, 0.5, 0.75], ["Si", "4e", 0, 0, 0.382]], "relaxed_in": "r²SCAN", "starting_structure": "a calculated one from the Open Quantum Materials Database"}, "values": {"unscreened_plasma_energy_of_free_electrons_eV": 3.81, "least_unscreened_plasma_energy_over_polarisations_eV": 3.53, "polarisation_of_plasmon_and_onset": "along c", "lowest_plasmon_eV": 14.58, "interband_onset_eV": null, "reflectance_percent": {"450 nm": 47, "550 nm": 49, "633 nm": 47, "650 nm": 47}, "permittivity_at_633_nm": {"ε1": 7.7, "ε2": 18}, "interband_ε2": {"0.5 eV": 25, "0.75 eV": 22, "1 eV": 16, "1.25 eV": 13, "1.5 eV": 16, "2 eV": 18, "3 eV": 12, "5 eV": 8.6}, "colour_CIELAB": {"L*": 75, "a*": -3, "b*": 1, "C*": 3}, "sunlight_absorbed_by_an_opaque_piece_percent": 51, "daylight_through_a_10_nm_film_percent": 24, "width_of_hyperbolic_range_eV": 0.0, "absorption_of_a_small_sphere_in_water_um2_per_um3": {"400 to 700 nm": 15, "700 to 1350 nm": 6.7}, "mean_interband_ε2_from_800_to_2500_nm": 18}, "ground_state": {"method": "r²SCAN", "program": "dft", "energy_above_hull_meV_per_atom": 0, "magnetic_order": "ferromagnetic"}, "notes_on_the_results": {"notes": ["The free electrons' plasma energy is 3.81 eV (3.5 across c and 4.3 along c). The plasmon is given for light polarised along c, where the crystal conducts best. That polarisation's ε₁ first rises through zero at 1.12 eV, but with an ε₂ of 11 that is too damped to count as a plasmon. The lowest zero that is sharp, or has little loss, is the plasmon at 14.58 eV.", "Up to 8 eV, the mean ε₂ of the transitions between bands has a local peak of 19 at 2.3 eV. For light polarised along c, the ε₂ of the transitions between bands is already over 1 at 0.3 eV, the lowest energy that is looked at, so no onset is given. A clear window, in which it stays under 1 just above the plasmon, is looked for only where the plasmon lies under 5 eV.", "At 633 nm, depending on the polarisation, it reflects 45% across c and 50% along c, a contrast of 5 points.", "Between 0.5 and 5 eV, a small sphere of it in water absorbs with its most prominent peak at 1.12 eV, where its cross-section for each volume is 7.6 μm² per μm³ and ε is 0.22 + 11i for the polarisation that absorbs most. By 5 eV that cross-section has risen further, to 46. The sphere's plasmon needs ε₁ near −3.5 and a small ε₂.", "From 3.25 eV to 3.90 eV, ε₁ is negative for one polarisation and positive for another, and that is the widest of several such stretches. But to count as hyperbolic it has to be larger in size than ε₂ in both, and no such range is 0.05 eV wide. Within that stretch it comes nearest at 3.68 eV, where ε is 2.5 + 9.1i across c and −1.4 + 9.0i along c."]}, "run_times": {"this_property": ["r²SCAN single point with independent-particle optics (5 atoms, 12×12×12 k-mesh, 79 bands, k·p interpolation between the k-points, spin-polarised): 2.2 min on 4 vCPUs (AMD EPYC)."]}}